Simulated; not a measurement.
{"formula": "BaF4", "space_group": "P2_1/m", "property": "spin–orbit splittings at the band edges", "method": {"name": "r²SCAN with spin–orbit coupling", "program": "dft", "known_error": "In our tests on 11 semiconductors with no atom heavier than tellurium, r²SCAN's split-off energies were typically 5% under the measured ones (in Carrier and Wei, arXiv:cond-mat/0403409), while its gaps are usually too narrow, and its spin splittings have had only one test against measurement (Sakano et al., arXiv:1205.3005)."}, "notes": ["The bands, and so the gap, were made self-consistent with spin–orbit coupling, with no atom moved.", "The crystal has an inversion, which with time reversal keeps every level twofold, so no band's spins are split.", "Coordinates of k are in the reciprocal axes of the conventional cell.", "The remaining notes are on the crystal's structure and ground state.", "The gap of a halide in r²SCAN is typically 25 to 35% too narrow, by our tests."], "structure": {"cell": {"a": 4.569, "b": 4.696, "c": 6.552, "beta": 92.22}, "sites": [["Ba", "2e", 0.2491, 0.25, 0.2516], ["F", "2e", 0.1072, 0.25, 0.6792], ["F", "2e", 0.3976, 0.25, 0.8244], ["F", "2e", 0.7352, 0.25, 0.4928], ["F", "2e", 0.7657, 0.25, 0.0082]], "relaxed_in": "r²SCAN", "starting_structure": "a calculated one from the Open Quantum Materials Database"}, "values": {"r²SCAN_gap_without_the_coupling_eV": 2.1, "r²SCAN_gap_with_the_coupling_eV": 2.09, "valence_top_at": "near k = (0.27, 0.02, 0)", "conduction_bottom_at": "near k = (0.19, 0.02, 0.17)", "valence_spin_splitting_meV": 0, "valence_spin_splitting_coefficient_α_eV_Å": 0, "conduction_spin_splitting_meV": 0, "conduction_spin_splitting_coefficient_α_eV_Å": 0}, "ground_state": {"method": "r²SCAN", "program": "dft", "energy_above_hull_meV_per_atom": 12, "magnetic_order": "none"}, "notes_on_the_results": {"notes": ["Without the coupling, neither edge is a threefold level that lies clear of the other bands, so no split-off energy is given.", "The remaining notes are on the crystal's structure and ground state.", "The crystal's structure is within 0.1 Å of space group R-3m.", "The crystal's relaxation began in space group P-1 with 10 atoms in the primitive cell, and ended within 0.03 Å of the higher symmetry of space group P2_1/m."]}, "run_times": {"this_property": ["r²SCAN+SOC single point with band energies (10 atoms, 64 k-points, with a search for the band edges over many further k-points): 14 s on 16 vCPUs (AMD EPYC)."]}}